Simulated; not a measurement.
{"material": "amorphous Y₀.₇Al₀.₃O₁.₀₉N₀.₂₇ on monolayer WS₂", "family": "amorphous insulators on monolayer channels", "design": {"channel": "WS2", "host": "Y", "guest": "Al", "share": 0.3, "nitrogen": 0.2}, "what": "one periodic stack of amorphous Y₀.₇Al₀.₃O₁.₀₉N₀.₂₇ and monolayer WS₂, with two interfaces", "formula": "Al15W12Y35H8N14O58S24", "method": "A stack is periodic, with one perfect trigonal prismatic sheet of 12 formula units between the two faces of a film of the insulator. The film was melted and quenched alone by the learned potential PET-MAD, with every mass set to 25 u, and four hydrogens on each face, which extra anions balance (two H₂O in an oxide). Restraints kept it within 21 Å, the anions apart, and each hydrogen on an anion near its face. That potential, with D3's dispersion, laid the sheet on the film and set the stack's height. Then r²SCAN+rVV10 relaxed its atoms for up to about eight steps at Γ, and r²SCAN at one other k-point lined up the sheet and the film's middle by the potentials at their atoms. The insulator's edges are medians over 6 cells of the glass alone, which PET-MAD quenched and r²SCAN relaxed. They are from PBE0 with 1/ε∞ of exact exchange, in one snapshot of PET-MAD's zero-point and 300 K vibrations. The sheet is cut from the 2H crystal, as r²SCAN+rVV10 relaxes that. Its edges are the free sheet's in HSE06, each moved as spin–orbit coupling moves r²SCAN's. The code is our DFT code, but for the crystal, the spin–orbit shifts and the glass's ε∞, which are VASP's.", "check_against_measurements": {"summary": "This method failed its check, against 20 barriers for holes by photoemission on MoS₂ and WS₂ of one or more layers. A change of insulator was 1.31 eV off (root mean square), where 0.5 was allowed and predicting no change gives 1.28. The values were 1.0 eV off, and the worst, one each of TiO₂ and ZnO, 2.5 eV. Three changes of channel on silica were 0.95 eV off, against 0.57. Six conduction edges by internal photoemission were from 0.4 eV too low to 1.4 eV too high. These figures are from before hydrogen was tethered to the anions in the melt. The channel's gap, which the barrier for electrons subtracts, is unchecked, as are the density, the permittivity and the bonds.", "properties": {}}, "caveats": ["The barriers rest on the dipoles of the film's faces, which the potential and the assumed amount of hydrogen set, and the standard errors leave that out. The potential feels no long-range field, and nothing keeps a film unpolarised. So a stack's barriers are for the film's middle, between faces whose own can differ by 2 eV. An insulator that is grown on a sheet may meet it quite differently, and its screening of the sheet's gap isn't included.", "A stack has a gap if r²SCAN gives it over 0.3 eV at its one k-point. The others are averaged in, and the mean is unsound if they are the majority.", "By our own rule, a cell is partly crystallised if its cations' strongest Bragg peak is over half a perfect crystal's. Glassy ones have 0.15 to 0.4 of it, and some lie between.", "The hybrid's gaps of these glasses can miss those of real films by about 2 eV either way. Silica's is 9.9 eV against a measured 8.9 (Afanas'ev and Stesmans, 2000).", "The quick quench leaves defects in some films, such as molecules of water, or silicon with under four anions."], "against_photoemission": "This very pair wasn't compared. In the check's Y₂O₃ on monolayer WS₂, the barrier for holes is 1.40 eV below one group's measured value. Nitrogen moves the valence edge, and this design may miss by another amount.", "this_stack": {"electron_barrier_ev": 3.278, "hole_barrier_ev": -0.903, "r2scan_gap_at_one_k_point_ev": 0.136}, "mean_of_all_stacks": {"electron_barrier_ev": 2.818, "hole_barrier_ev": -0.444, "percent_with_a_gap": 75.0}, "partly_crystallised": false, "strongest_bragg_peak_of_the_cations": 0.237, "closest_pair_across_without_hydrogen": {"atoms": "S–O", "angstrom": 3.02}, "hydrogens_on_no_anion": 0, "oxygens_with_two_or_more_hydrogens": 0, "quench_ps": 13.8, "structure_from_learned_potential": {"lattice_angstrom": [[10.97, 0.0, 0.0], [-5.485, 9.5, 0.0], [0.0, 0.0, 26.095]], "sites_fractional": [["W", 0.1797, 0.6587, 0.0587], ["S", 0.8446, 0.3221, 0.0004], ["S", 0.8469, 0.3262, 0.1195], ["W", 0.3457, 0.9918, 0.0588], ["S", 0.0125, 0.6598, 0.9995], ["S", 0.0136, 0.6601, 0.1188], ["W", 0.18, 0.1589, 0.0589], ["S", 0.8462, 0.8279, 0.0003], ["S", 0.8471, 0.8248, 0.1199], ["W", 0.3457, 0.4924, 0.0589], ["S", 0.0121, 0.1587, 0.9997], ["S", 0.0152, 0.1606, 0.1197], ["W", 0.5136, 0.825, 0.0593], ["S", 0.1787, 0.4918, 0.9986], ["S", 0.1802, 0.4936, 0.1189], ["W", 0.5129, 0.3258, 0.0598], ["S", 0.1802, 0.9929, 0.9983], ["S", 0.1803, 0.9928, 0.1188], ["W", 0.6797, 0.6587, 0.0596], ["S", 0.3471, 0.3261, 0.9992], ["S", 0.3457, 0.3261, 0.119], ["W", 0.8479, 0.9928, 0.0609], ["S", 0.5136, 0.6592, 0.9991], ["S", 0.5123, 0.6588, 0.119], ["W", 0.6794, 0.1578, 0.0605], ["S", 0.3483, 0.826, 0.9989], ["S", 0.3468, 0.8258, 0.1182], ["W", 0.846, 0.4922, 0.0594], ["S", 0.5143, 0.1595, 0.0002], ["S", 0.5113, 0.1576, 0.1194], ["W", 0.0135, 0.8269, 0.0591], ["S", 0.6791, 0.4912, 0.0], ["S", 0.6802, 0.4924, 0.1197], ["W", 0.0141, 0.3262, 0.0595], ["S", 0.6831, 0.9923, 0.0014], ["S", 0.6786, 0.9911, 0.1201], ["Y", 0.3789, 0.4577, 0.3263], ["Y", 0.4694, 0.8545, 0.8469], ["O", 0.7574, 0.3219, 0.3326], ["Y", 0.7205, 0.7954, 0.5472], ["Y", 0.9428, 0.9764, 0.3307], ["Y", 0.0596, 0.7896, 0.269], ["O", 0.017, 0.5874, 0.5297], ["O", 0.7152, 0.9216, 0.2958], ["O", 0.6015, 0.7579, 0.8229], ["O", 0.887, 0.3345, 0.4609], ["O", 0.5937, 0.265, 0.4745], ["N", 0.5178, 0.975, 0.7766], ["O", 0.2911, 0.085, 0.4331], ["O", 0.2826, 0.1153, 0.8143], ["O", 0.458, 0.3768, 0.5206], ["Y", 0.6924, 0.1257, 0.4957], ["Y", 0.3441, 0.7913, 0.7274], ["O", 0.1293, 0.4052, 0.5532], ["O", 0.9125, 0.7885, 0.551], ["Y", 0.3683, 0.1297, 0.5392], ["O", 0.8493, 0.8562, 0.7618], ["Y", 0.0346, 0.7141, 0.3917], ["N", 0.7732, 0.6624, 0.8937], ["O", 0.5128, 0.7194, 0.5815], ["O", 0.0029, 0.1111, 0.6145], ["Y", 0.3278, 0.3257, 0.4475], ["Al", 0.1064, 0.9964, 0.452], ["O", 0.2717, 0.8607, 0.8741], ["O", 0.4163, 0.6792, 0.3396], ["Al", 0.7718, 0.9186, 0.4385], ["Y", 0.7386, 0.4786, 0.8384], ["Y", 0.8431, 0.6781, 0.7133], ["Y", 0.9656, 0.3829, 0.3027], ["Y", 0.0892, 0.0026, 0.7557], ["O", 0.4859, 0.171, 0.619], ["O", 0.4674, 0.0483, 0.3602], ["Y", 0.3619, 0.4983, 0.5583], ["Y", 0.0794, 0.6516, 0.8425], ["O", 0.6692, 0.7387, 0.4665], ["Al", 0.2363, 0.6315, 0.3516], ["O", 0.6681, 0.2561, 0.8312], ["Y", 0.5452, 0.9999, 0.6058], ["O", 0.0642, 0.8224, 0.466], ["O", 0.7182, 0.7733, 0.3754], ["O", 0.2751, 0.1489, 0.7001], ["O", 0.2351, 0.2453, 0.367], ["N", 0.1649, 0.4424, 0.3447], ["O", 0.5086, 0.5016, 0.4002], ["Al", 0.2189, 0.9736, 0.8542], ["Y", 0.3918, 0.9467, 0.4356], ["Al", 0.6784, 0.751, 0.3053], ["Y", 0.1215, 0.5048, 0.4751], ["O", 0.0557, 0.8558, 0.695], ["Y", 0.5459, 0.6515, 0.6593], ["O", 0.5815, 0.2651, 0.7299], ["O", 0.2471, 0.8663, 0.2299], ["O", 0.5893, 0.0272, 0.9032], ["O", 0.5695, 0.5808, 0.2829], ["Al", 0.0843, 0.2739, 0.379], ["O", 0.8926, 0.5168, 0.2438], ["O", 0.7144, 0.0009, 0.6607], ["O", 0.1608, 0.1177, 0.5061], ["Al", 0.6977, 0.6257, 0.4175], ["N", 0.9224, 0.1747, 0.342], ["O", 0.3717, 0.9268, 0.6645], ["Y", 0.4754, 0.7035, 0.421], ["Al", 0.6396, 0.42, 0.5128], ["Y", 0.7514, 0.3766, 0.4161], ["N", 0.4684, 0.9997, 0.5239], ["N", 0.9169, 0.4692, 0.8869], ["N", 0.5035, 0.7313, 0.7277], ["Al", 0.9504, 0.2056, 0.7873], ["Al", 0.9395, 0.6843, 0.5073], ["Y", 0.714, 0.4971, 0.294], ["O", 0.8098, 0.9944, 0.5045], ["N", 0.8645, 0.0853, 0.84], ["O", 0.121, 0.0438, 0.2691], ["N", 0.7726, 0.5617, 0.4709], ["Y", 0.5975, 0.3817, 0.6509], ["Al", 0.6275, 0.1656, 0.7713], ["Y", 0.8276, 0.8633, 0.8456], ["O", 0.8399, 0.7525, 0.2851], ["Y", 0.3036, 0.0935, 0.3386], ["O", 0.1099, 0.2964, 0.4469], ["O", 0.8016, 0.1979, 0.7512], ["O", 0.7927, 0.5709, 0.3713], ["N", 0.1023, 0.8962, 0.349], ["O", 0.3373, 0.4502, 0.7641], ["O", 0.2206, 0.0154, 0.6007], ["Al", 0.8616, 0.1451, 0.6319], ["O", 0.1718, 0.5571, 0.7158], ["O", 0.0473, 0.3899, 0.7975], ["O", 0.2727, 0.6641, 0.81], ["O", 0.8414, 0.4972, 0.6665], ["O", 0.955, 0.9868, 0.4216], ["N", 0.6271, 0.9603, 0.4235], ["Y", 0.6957, 0.9394, 0.7434], ["Y", 0.9066, 0.4235, 0.5895], ["N", 0.3949, 0.4236, 0.6351], ["O", 0.7727, 0.7521, 0.6412], ["Y", 0.1794, 0.2938, 0.669], ["O", 0.9116, 0.5791, 0.78], ["Y", 0.6741, 0.06, 0.3435], ["Al", 0.3276, 0.059, 0.655], ["O", 0.9751, 0.3178, 0.6573], ["O", 0.7057, 0.4261, 0.5741], ["Al", 0.5269, 0.6072, 0.775], ["O", 0.3428, 0.536, 0.4759], ["O", 0.5539, 0.4847, 0.8158], ["N", 0.2447, 0.7059, 0.4172], ["O", 0.6092, 0.5432, 0.7197], ["O", 0.0883, 0.6318, 0.3202], ["O", 0.4644, 0.3031, 0.2921], ["O", 0.0484, 0.1728, 0.7406], ["Y", 0.004, 0.9082, 0.6195], ["Y", 0.4229, 0.302, 0.7679], ["Y", 0.9385, 0.4253, 0.7226], ["Y", 0.0104, 0.1855, 0.5254], ["N", 0.7884, 0.183, 0.575], ["Y", 0.7983, 0.2166, 0.8851], ["O", 0.0452, 0.8696, 0.8359], ["Al", 0.2171, 0.5063, 0.774], ["H", 0.3169, 0.8739, 0.2053], ["H", 0.8811, 0.5056, 0.2071], ["H", 0.1292, 0.0885, 0.2365], ["H", 0.4437, 0.2859, 0.256], ["H", 0.6779, 0.6279, 0.9108], ["H", 0.5292, 0.041, 0.9265], ["H", 0.9252, 0.4971, 0.9246], ["H", 0.8405, 0.6744, 0.9225]]}, "structure_after_r2scan": {"lattice_angstrom": [[10.97, 0.0, 0.0], [-5.485, 9.5, 0.0], [0.0, 0.0, 26.095]], "sites_fractional": [["W", 0.2235, 0.679, 0.0789], ["S", 0.8892, 0.3444, 0.0188], ["S", 0.8899, 0.344, 0.1387], ["W", 0.3892, 0.0119, 0.0788], ["S", 0.0564, 0.679, 0.0187], ["S", 0.0573, 0.6802, 0.1388], ["W", 0.2232, 0.1787, 0.0784], ["S", 0.89, 0.8464, 0.0189], ["S", 0.8902, 0.8454, 0.1395], ["W", 0.3904, 0.5129, 0.0789], ["S", 0.0558, 0.1785, 0.0187], ["S", 0.0575, 0.1795, 0.1391], ["W", 0.557, 0.8456, 0.0789], ["S", 0.2235, 0.5126, 0.0187], ["S", 0.2235, 0.5125, 0.1391], ["W", 0.5559, 0.3448, 0.0788], ["S", 0.2232, 0.0122, 0.0182], ["S", 0.2237, 0.0132, 0.1388], ["W", 0.7232, 0.6794, 0.079], ["S", 0.3901, 0.3461, 0.0186], ["S", 0.3895, 0.3452, 0.139], ["W", 0.89, 0.0123, 0.0794], ["S", 0.5569, 0.6792, 0.0186], ["S", 0.5568, 0.6794, 0.1393], ["W", 0.7226, 0.1777, 0.0791], ["S", 0.39, 0.8452, 0.0187], ["S", 0.3902, 0.8458, 0.1389], ["W", 0.8896, 0.512, 0.0789], ["S", 0.5566, 0.1785, 0.0187], ["S", 0.5556, 0.1781, 0.1392], ["W", 0.057, 0.8465, 0.0787], ["S", 0.7229, 0.5119, 0.0189], ["S", 0.7212, 0.5119, 0.1387], ["W", 0.0571, 0.3458, 0.0788], ["S", 0.7244, 0.012, 0.0191], ["S", 0.7228, 0.0117, 0.1396], ["Y", 0.3648, 0.4503, 0.3186], ["Y", 0.4596, 0.8492, 0.8435], ["O", 0.7459, 0.3158, 0.3266], ["Y", 0.7071, 0.7819, 0.5381], ["Y", 0.9257, 0.9674, 0.3234], ["Y", 0.0465, 0.7836, 0.2631], ["O", 0.0012, 0.5755, 0.5199], ["O", 0.699, 0.9141, 0.286], ["O", 0.591, 0.7546, 0.8174], ["O", 0.8756, 0.325, 0.452], ["O", 0.5811, 0.2563, 0.4683], ["N", 0.5041, 0.9707, 0.7743], ["O", 0.2752, 0.0792, 0.4327], ["O", 0.2734, 0.1109, 0.8068], ["O", 0.4406, 0.3642, 0.5141], ["Y", 0.6793, 0.1187, 0.4895], ["Y", 0.3307, 0.7873, 0.7235], ["O", 0.1163, 0.3999, 0.5455], ["O", 0.8976, 0.7746, 0.5454], ["Y", 0.3488, 0.1184, 0.533], ["O", 0.8379, 0.8537, 0.7557], ["Y", 0.0285, 0.7116, 0.3843], ["N", 0.7597, 0.664, 0.8944], ["O", 0.5036, 0.7107, 0.5741], ["O", 0.9905, 0.105, 0.6096], ["Y", 0.3211, 0.3187, 0.4384], ["Al", 0.0892, 0.9888, 0.4489], ["O", 0.263, 0.8576, 0.8722], ["O", 0.4049, 0.6726, 0.3308], ["Al", 0.7604, 0.9163, 0.4316], ["Y", 0.7225, 0.4735, 0.8371], ["Y", 0.8287, 0.6714, 0.708], ["Y", 0.956, 0.378, 0.2986], ["Y", 0.0781, 0.9984, 0.7489], ["O", 0.4737, 0.1653, 0.6135], ["O", 0.4576, 0.052, 0.3533], ["Y", 0.3479, 0.491, 0.5509], ["Y", 0.0642, 0.6433, 0.838], ["O", 0.6582, 0.735, 0.4571], ["Al", 0.228, 0.6283, 0.345], ["O", 0.6542, 0.2498, 0.8287], ["Y", 0.5323, 0.9936, 0.6], ["O", 0.0421, 0.8115, 0.4583], ["O", 0.7046, 0.7647, 0.3656], ["O", 0.2637, 0.1441, 0.6945], ["O", 0.2244, 0.2344, 0.3572], ["N", 0.1519, 0.4383, 0.3444], ["O", 0.4993, 0.492, 0.3908], ["Al", 0.2138, 0.9656, 0.8441], ["Y", 0.3831, 0.9481, 0.428], ["Al", 0.6631, 0.7438, 0.2961], ["Y", 0.111, 0.4946, 0.4654], ["O", 0.0419, 0.8486, 0.6895], ["Y", 0.5336, 0.6469, 0.6528], ["O", 0.574, 0.2639, 0.7261], ["O", 0.2724, 0.9233, 0.2426], ["O", 0.5953, 0.0141, 0.9063], ["O", 0.5541, 0.5731, 0.2738], ["Al", 0.0734, 0.2617, 0.3725], ["O", 0.8834, 0.5109, 0.2414], ["O", 0.7032, 0.0014, 0.6556], ["O", 0.1346, 0.0974, 0.5054], ["Al", 0.6867, 0.6207, 0.4093], ["N", 0.9119, 0.1673, 0.3341], ["O", 0.3634, 0.9234, 0.6607], ["Y", 0.4641, 0.7002, 0.4128], ["Al", 0.6229, 0.4097, 0.5066], ["Y", 0.7377, 0.3693, 0.4097], ["N", 0.4551, 0.9915, 0.5184], ["N", 0.903, 0.4641, 0.8879], ["N", 0.4907, 0.7288, 0.7214], ["Al", 0.9422, 0.2008, 0.7831], ["Al", 0.922, 0.6722, 0.4997], ["Y", 0.7006, 0.4909, 0.2891], ["O", 0.7942, 0.9852, 0.4983], ["N", 0.8613, 0.081, 0.8368], ["O", 0.0914, 0.0286, 0.2579], ["N", 0.7521, 0.5527, 0.4648], ["Y", 0.5857, 0.3767, 0.6438], ["Al", 0.6146, 0.1616, 0.7678], ["Y", 0.8172, 0.8575, 0.8387], ["O", 0.825, 0.7414, 0.2761], ["Y", 0.2927, 0.0816, 0.3222], ["O", 0.1007, 0.2819, 0.4408], ["O", 0.7894, 0.1917, 0.7495], ["O", 0.7878, 0.5683, 0.3653], ["N", 0.0886, 0.8891, 0.339], ["O", 0.3255, 0.4504, 0.7613], ["O", 0.2079, 0.0042, 0.5963], ["Al", 0.8505, 0.1415, 0.6255], ["O", 0.1525, 0.5575, 0.7154], ["O", 0.033, 0.3846, 0.7958], ["O", 0.2622, 0.6599, 0.8082], ["O", 0.8279, 0.4914, 0.6614], ["O", 0.9422, 0.9804, 0.4149], ["N", 0.6165, 0.9579, 0.4154], ["Y", 0.6827, 0.9349, 0.7371], ["Y", 0.8965, 0.4198, 0.5825], ["N", 0.3807, 0.4175, 0.6286], ["O", 0.7609, 0.7446, 0.6371], ["Y", 0.1652, 0.2848, 0.6619], ["O", 0.8915, 0.5689, 0.7783], ["Y", 0.6628, 0.0565, 0.3352], ["Al", 0.3165, 0.0532, 0.6499], ["O", 0.9629, 0.3132, 0.6523], ["O", 0.6935, 0.4197, 0.5675], ["Al", 0.513, 0.6036, 0.7693], ["O", 0.3331, 0.5284, 0.4674], ["O", 0.5451, 0.483, 0.8108], ["N", 0.2385, 0.7079, 0.4094], ["O", 0.5929, 0.5382, 0.7145], ["O", 0.0863, 0.6323, 0.3111], ["O", 0.4527, 0.2977, 0.2814], ["O", 0.0402, 0.1722, 0.7359], ["Y", 0.9903, 0.8997, 0.6128], ["Y", 0.4127, 0.3019, 0.7606], ["Y", 0.921, 0.4171, 0.7179], ["Y", 0.9956, 0.1791, 0.519], ["N", 0.7793, 0.1795, 0.568], ["Y", 0.7892, 0.2111, 0.8781], ["O", 0.0382, 0.8591, 0.8279], ["Al", 0.2022, 0.5022, 0.7715], ["H", 0.3367, 0.8897, 0.2356], ["H", 0.8638, 0.4911, 0.2055], ["H", 0.0937, 0.0801, 0.2278], ["H", 0.4367, 0.2949, 0.2449], ["H", 0.6614, 0.633, 0.9082], ["H", 0.531, 0.0195, 0.93], ["H", 0.9103, 0.4964, 0.9252], ["H", 0.8186, 0.6711, 0.9255]]}, "definitions": "The barrier for holes is the channel's valence edge less the insulator's, and that for electrons is the insulator's conduction edge less the channel's. By our own rule, the glass's valence edge passes over one filled level for every 20 anions, which in oxides usually puts it 0.2 to 0.7 eV under the highest, and with nitrogen can put it further. Its conduction edge passes over up to as many empty levels that are spread over fewer than ten atoms.", "run_times": ["r²SCAN and HSE06 on the channel in our DFT code, 2 runs (3 to 12 atoms): 22 to 28 s each on 16 vCPUs (AMD EPYC, Intel Xeon).", "melt, quench and vibrations of the glass with PET-MAD, 6 runs (104 atoms): 1,314 to 2,002 s each on 4 vCPUs (AMD EPYC, Intel Xeon).", "r²SCAN relaxation of the glass in our DFT code, 6 runs (104 atoms): 103 to 409 s each on 16 vCPUs (AMD EPYC, Intel Xeon).", "levels of the glass in our DFT code, once with HSE06 and twice with dielectric-dependent PBE0, 6 runs (104 atoms): 169 to 601 s each on 16 vCPUs (AMD EPYC, Intel Xeon).", "melt and quench of the film with PET-MAD, 16 runs (130 atoms): 887 to 4,078 s each on 4 vCPUs (AMD EPYC, Intel Xeon).", "relaxation of the sheet on the film with PET-MAD and D3, 16 runs (166 atoms): 434 to 767 s each on 4 vCPUs (AMD EPYC).", "r²SCAN+rVV10 relaxation of the stack in our DFT code, 16 runs (166 atoms): 81 to 273 s each on 16 vCPUs (AMD EPYC, Intel Xeon)."]}